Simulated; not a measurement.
{"fragment": "CH3O", "formula": "CH3O", "covered_by": "CH2CHCH2*, 3 in the cell, or 2.9 a nm²", "face": "Ir(111)", "about": "Part of a network of reactions for the thermal atomic layer deposition of Ir on itself. The slab was cut from the crystal at rev-vdW-DF2's lattice (a = 3.859 Å), and is 11.1 Å thick, with its lowest 67% of atoms held. In rev-vdW-DF2's tests of this slab with Cl, CO and an adatom, a finer k-mesh than the energies' moved an energy of adsorption by up to 0.02 eV (1.0%), a wider cell (where the site was the same) by 0.05 eV (2.3%), and more held layers by 0.06 eV (2.9%), where the percentages are of those energies' mean size.", "method": "Plane-wave PAW DFT in our DFT code. rev-vdW-DF2 made the structures and vibrations, from starts that learned potentials proposed, and r²SCAN+rVV10, optB88-vdW and RPBE are single points on those structures. optB88-vdW is close kin to rev-vdW-DF2, so their agreement shows little. RPBE has no dispersion, so it binds large fragments too weakly, to the slab and to each other. A star marks what is adsorbed. Energies are electronic, with no zero-point energy unless they say so. PET-MAD ran with D3 dispersion. The slab is Ir96, with its lowest 64 atoms held, in a cell of 1.03 nm² by 27.5 Å, with a dipole correction. Its k-mesh is 2×2 shifted for structures and 3×3 shifted for energies, which are extrapolated from a Gaussian smearing of 0.2 eV. Each energy had a search for lower electronic states. rev-vdW-DF2's also tested for a magnet, and the other methods have spin only where it found one. In a bond or a structure the slab's atoms are marked (s) and the layer's (l), and z is from the slab's highest atom under the layer alone. Atoms count as bonded within 1.22 times the sum of their covalent radii plus 0.1 Å, and hollows of different stacking aren't told apart. Wavenumbers are with the slab held still, so by the reduced mass the stretch of a bond to one of its atoms is too low, by up to about half where that atom is much the lighter. The layer is held still too, so the stretch of a heavy atom's bond to one of its light atoms can be several times too low. The layer's copies are spectators, and whatever the equation names is added to them. Every structure has that same count, which stay whole on the slab but are arranged anew, and its energy is taken against the layer alone, as its own search arranged it, which needn't be the lowest way. What is added can squeeze the spectators into the rest of a small cell, which can cost more than on a wide face at this coverage. Only a metal atom that is added, bare or in a complex, may bond to spectators, and not if one of its ligands is their like. Any other bond to one counts as another species, and so as another step. Whether such a layer would form, or last at a process's temperature, isn't tested here.", "the_layer_alone_in_rev-vdW-DF2": {"copies_by_their_bonds": {"C to 1 Ir (×3)": 3}}, "known_errors": ["Against 9 binding energies of H, O and small molecules on Ru, Rh and Ir, derived from measurements, the mean absolute error was 0.33 eV (29% of the mean size) in rev-vdW-DF2, 0.49 (43%) in r²SCAN+rVV10, 0.33 (29%) in optB88-vdW and 0.29 (25%) in RPBE. In rev-vdW-DF2, all of them were too strong. RPBE's error is mostly that of NH₃ and two alkanes, which it binds too weakly or not at all. In rev-vdW-DF2, 7 differences between them of over 0.2 eV (0.61 on average) were 25% off, and 100% had the right sign. So rev-vdW-DF2 missed our pass mark (0.2 eV and 25%, with differences under 50% off and 85% right in sign). Trends between faces are barely tested. No measured case had a halogen, a precursor or a large ligand, or was on Mo or a compound.", "That check is of clean faces. Among spectators only two values were checked, water's binding among O on Ru and CO's barrier to burning among O on Rh (with 0.44 of a layer, against the measured 0.5), and the mean absolute error was 0.18 eV (20% of the mean size) in rev-vdW-DF2, 0.33 (37%) in r²SCAN+rVV10, 0.18 (21%) in optB88-vdW and 0.27 (30%) in RPBE. These are too few for a pass.", "A lower arrangement may exist. A fragment that is no step's reactant has seldom had such a start.", "Of 161 random states and tops on covered faces, a search twice as long from another seed found one lower by over 0.1 eV for 29 (18%), by 1.12 eV at most, and only a higher one for 25. It found one for 1 of the 2 that had none.", "In 14 random cases with no spin in the narrower cells, VASP's r²SCAN+rVV10 gave the saddles' heights over their two ends within 0.008 eV of this program's on average (1.0% of their mean size), and 0.04 eV at worst."], "search": "The learned potential PET-MAD relaxed 72 starts, and then 32 changes to the lowest. Some were set aside, as it bonded to a spectator (4 starts); a spectator broke up (2 starts); it broke up (1 start). Another learned potential relaxed the lowest again. DFT relaxed 5 of the proposed structures.", "reaction": "CH4(g) + H2O(g) → CH3O* + 1.5 H2(g)", "its_energy_eV": {"covered": {"rev-vdW-DF2": 1.09, "r²SCAN+rVV10": 1.1, "optB88-vdW": 1.04, "RPBE": 2.23, "range": "1.19 eV, 87% of their mean size (0.06 eV without RPBE)", "signs": "agree"}, "clean": {"rev-vdW-DF2": 1.13, "r²SCAN+rVV10": 1.09, "optB88-vdW": 1.07, "RPBE": 1.99}}, "rise_from_the_clean_face_eV": {"rev-vdW-DF2": -0.04, "r²SCAN+rVV10": 0.0, "optB88-vdW": -0.03, "RPBE": 0.24, "range": "0.28 eV, of values near zero (0.04 eV without RPBE)", "signs": "differ, but only by RPBE's"}, "in_rev-vdW-DF2": {"bonded": "O to 1 Ir", "bonded_on_the_clean_face": "O to 3 Ir", "bonds_to_the_slab_Å": {"O5–Ir(s)": [2.01]}, "own_bonds_Å": {"C1–H2": 1.11, "C1–H3": 1.12, "C1–H4": 1.12, "C1–O5": 1.4}, "bader_charge_e": -0.44, "bader_charges_e": {"C1": 0.53, "H2": 0.01, "H3": -0.01, "H4": -0.01, "O5": -0.97}, "work_function_eV": {"the_layer_alone": 4.14, "with_it": 4.29}, "wavenumbers_cm-1": "84 121 179 270 278 442 1023 1090 1108 1372 1382 1390 2693 2768 2915", "to_the_nearest_spectators_Å": ["O5–H(l) 2.27", "H4–H(l) 2.50", "H3–H(l) 2.64"], "structure_Å": "C1 0.00 0.00 2.55; H2 0.13 0.19 3.63; H3 -0.03 -1.10 2.37; H4 -1.00 0.39 2.23; O5 1.05 0.62 1.87; Ir(s) 1.09 0.52 -0.14; H(l) 2.84 1.97 2.14; H(l) -1.45 2.85 2.17; H(l) -2.22 -2.58 2.34"}, "run_times": ["a search for a fragment's layers with the learned potential PET-MAD (152 atoms): 3,305 s on 16 vCPUs (AMD EPYC).", "anneals by molecular dynamics, and relaxations with a learned potential, and not DFT (120 atoms): 92 s on one shared H100.", "relaxations with a learned potential, and not DFT, 2 runs (120 to 125 atoms): 1 to 2 s each on one shared H100.", "rev-vdW-DF2 relaxation of a slab in our DFT code, 10 runs (120 to 125 atoms): 122 to 702 s each on 16 vCPUs (AMD EPYC, Intel Xeon).", "rev-vdW-DF2 single point on a slab in our DFT code, with a search for lower electronic states, 4 runs (120 to 125 atoms): 62 to 1,104 s each on 16 vCPUs (AMD EPYC, Intel Xeon).", "a search for a fragment's poses with the learned potential PET-MAD (101 atoms): 302 s on 16 vCPUs (AMD EPYC).", "a search for a fragment's poses among spectators with the learned potential PET-MAD (125 atoms): 447 s on 16 vCPUs (AMD EPYC).", "r²SCAN+rVV10 single point on a slab in our DFT code, with a search for lower electronic states, 2 runs (120 to 125 atoms): 332 to 794 s each on 16 vCPUs (AMD EPYC, Intel Xeon).", "optB88-vdW single point on a slab in our DFT code, with a search for lower electronic states, 2 runs (120 to 125 atoms): 81 to 91 s each on 16 vCPUs (AMD EPYC).", "RPBE single point on a slab in our DFT code, with a search for lower electronic states, 2 runs (120 to 125 atoms): 95 to 122 s each on 16 vCPUs (AMD EPYC, Intel Xeon).", "rev-vdW-DF2 force constants of an adsorbate by finite differences in our DFT code (125 atoms): 775 s on 16 vCPUs (AMD EPYC)."]}